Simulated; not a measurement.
{"title": "Selective deposition: binding and first reactions of HfCp(OMe)₃ [(cyclopentadienyl)trimethoxohafnium] on bare Mo(110)", "notation": "A star marks what is bound to the surface. Cp is cyclopentadienyl and OMe is methoxo.", "series": [{"series": "Selective deposition: HfCp(OMe)₃ [(cyclopentadienyl)trimethoxohafnium] on each surface", "what_changes": "the surface"}, {"series": "Selective deposition: each precursor on bare Mo(110)", "what_changes": "the precursor"}], "method": {"slab": "The slab was cut from the bulk crystal, with 4 atomic layers. The lowest 2 are held at the bulk's places. For this record DFT relaxed all but the 32 held atoms of the slab's 64 (Mo₆₄), in a periodic cell of 10.89 by 10.89 Å at 109° (1.12 nm²) that is 27.5 Å high.", "dft": "Plane-wave PAW DFT, with a cutoff of 540 eV (around which the plane waves fade out), a 3×3 mesh of k-points centred on Γ, Gaussian smearing of 0.2 eV and a dipole correction. Each gas is one molecule in a box, at the same cutoff. Structures were converged on r²SCAN+rVV10's own forces, to 0.03 eV/Å unless a doubt says otherwise, by our optimiser, in which a learned potential only chooses the next point. Each energy is then a single point with a search for lower electronic states, magnetic ones included. The values in optB88-vdW, rev-vdW-DF2 and RPBE are such single points on r²SCAN+rVV10's structures, and not those methods' own minima or saddles. RPBE has no dispersion term, so can put a state that dispersion binds, as it does a large adsorbed molecule, far too high.", "search_for_poses": "Poses of the whole molecule were proposed by the learned potential PET-MAD-S 1.6.0 and another learned potential, from 240 starts and by brief heating. DFT relaxed 7 of the lowest. The bound state is the lowest that stayed whole, of those and of the reactions' own starts, and a lower one may exist.", "search_for_reactions": "The sorts of reaction were chosen by rule, from the molecule's groups and the face's sites. Each was searched with the potential PET-MAD (PET-MAD-S 1.6, learned from r²SCAN without spin), with D3(BJ) added, from many docked starts at a few sites of each kind and from the lowest poses, by climbing from half-made bonds and by driving them. DFT followed the likeliest paths of the likeliest sorts, going by their tops and by how firmly their products are held. A product is its own path's, where one was joined, and a lower one may lie at another site. A saddle has a negative curvature in DFT, and was followed down on both sides. No barrier was searched for between the gas, the bound state and a path's own start. A lower path, or another reaction altogether, may exist.", "warnings": "The optimiser's points go through the program's interface for dynamics, which can warn of a trajectory's energy whenever the search jumps to an unrelated structure. A real change of electronic state at a given structure shows against its single point, and is then listed as a doubt.", "states": "All of these are r²SCAN+rVV10's, unless a key names another method. An atom's number is its place in the cell, and a bonded neighbour is any atom within about 1.3 times the sum of the covalent radii, which at a saddle can be a mere contact. Energies count from the surface before the step, with any arriving gas far away. An imaginary wavenumber is from DFT's curvature along a direction that the optimiser's model gave, so its size is a lower limit. Where a molecule has no bound empty level, its LUMO is a state of its box. A d band's centre is taken from 10 eV below the Fermi level to 5 eV above. The dipole is the whole cell's, and is positive where its positive end is on top. Lists of vibrations hold the other atoms still, and so can give a smaller imaginary one. Positions are those of the molecule and the atoms that hold it, with the vacuum along +z."}, "known_errors": ["This method's transition states missed our check against measurements: r²SCAN+rVV10 put 18 of 19, mostly of small molecules on silicon and metals, lower against the gas than experiments do, and was off by 0.38 eV on average (76% of their mean size, or 3.7 decades in a rate at 250 °C), and rev-vdW-DF2 by 0.30 eV (59%). A second check judged r²SCAN+rVV10's mean errors by pass marks that we fixed beforehand. Its measurements are mostly of small molecules, and its desorptions mostly of weakly bound ones, near 200 K. The 55 free-energy barriers to desorption from metals were 22% off, mostly too high, which passes, but is no better than guessing one value for all (rev-vdW-DF2 was 30% off, mostly too low, and misses). Without Au and Ag r²SCAN+rVV10's error is 32%, which would miss. The 31 on bare oxides and graphite were 18% off, which passes (rev-vdW-DF2 was 29% off, and misses). The 20 prefactors of desorption were 1.5 decades off, mostly too high, which only just passes, but is no better than guessing one value for all. The 16 free-energy barriers to a first reaction on metals were 26% off, mostly too low, which misses (rev-vdW-DF2 was 26% off, mostly too low, and misses). The 14 free-energy barriers to a layer's decomposition on metals were 51% off, mostly too high, which misses, and is no better than guessing one value for all (rev-vdW-DF2 was 50% off, and misses). The worst was four times too high, in a perfect layer that left its fragments no free site, and 3 more layers gave no value. The 10 chances that a precursor reacts at a collision were 4.2 decades off, too high in 8, which misses, and is no better than guessing one value for all (rev-vdW-DF2 was 4.0 decades off, too high in 8, and misses). About half of those references are our estimates from the dose that saturates a face, whereas the calculation is for its best site. The 12 chances that H₂ or CH₄ reacts at a collision with a metal were 1.6 decades off, too high in 12, which passes (rev-vdW-DF2 was 1.0 decades off, too high in 10, and passes). The 43 full layers' densities were 27% off, which misses. On metals the outcome was right for 42 of 43 molecules that react on heating, and 18 of 27 that leave whole, which misses. Another 5 of its slowest cases hadn't ended. No rate was checked for a precursor of Mo, Ru or Hf, on a native oxide, or for any precursor on a layer.", "In r²SCAN+rVV10, 39 bound states moved by 0.02 eV on average (1% of the binding), and by 0.2 eV at most. The tops of 34 fastest reactions moved by 0.11 eV (11% of the barrier): four were lower by 0.1 to 0.5 eV, and three were higher, the worst by 0.8 and 1.2 eV. Once a slower reaction's top fell by 0.5 eV, which made it the fastest. Both searches share their potentials and their rules for sites, so they can miss the same path.", "Outside the rates, energies are electronic ones, extrapolated to no smearing, with no zero-point, thermal or entropy terms and no spin–orbit coupling. They hold for this slab and coverage, and the slab's size wasn't varied for this case.", "The face is one ideal slab, without steps, defects or impurities other than any that its description names, and it carries one such molecule in each cell.", "These are calculated steps on ideal slabs, and no forecast of whether or where a film grows, even where the methods agree. A rule that we built on such steps called 22 of 50 published cases of selective deposition rightly (44%), where always saying “no selectivity” gets 25."], "binding": {"value": {"quantity": "adsorption energy, which is negative where it binds. With its sign turned it's the barrier to desorption, if none lies in the way of adsorption", "eV": {"r²SCAN+rVV10": -3.34, "optB88-vdW": -3.0, "rev-vdW-DF2": -2.9, "RPBE": -0.4}, "agreement": "The slab's 3 methods with dispersion agree on the sign, and span 0.44 eV, or 13% of r²SCAN+rVV10's value. RPBE, without dispersion, has the same sign as r²SCAN+rVV10."}, "relaxed_poses_above_the_lowest_in_r²SCAN+rVV10_eV": "0.00, 0.19, 0.21, 0.30, 0.43, 0.43, 0.47. These are the relaxations' own energies, before any search for a lower magnetic state.", "held_by": "4 bonds between its Hf and the face's Mo and 3 bonds between its O and the face's Mo", "shortest_distances_Å": {"its Hf to the face's Mo": 2.79, "its O to the face's Mo": 2.07}, "its_most_stretched_bond": "Hf–O, by 13%", "states": {"the surface alone": {"bonded_neighbours_Å": {"Mo54": "10 Mo at 2.65 to 3.14", "Mo55": "10 Mo at 2.65 to 3.14"}, "bader_charges_e": {"Mo54": -0.07, "Mo55": -0.07}, "work_function_eV": 4.74, "d_band_centres_from_the_fermi_level_eV": {"Mo54": -0.34, "Mo55": -0.34}, "dipole_e_Å": 0.08}, "the free molecule": {"bonded_neighbours_Å": {"Hf65": "O87 1.92, O82 1.92, O77 1.93, C69 2.51, C68 2.52, C70 2.52, C67 2.52, C66 2.52", "O87": "C86 1.39, Hf65 1.92"}, "bader_charges_e": {"Hf65": 2.53, "O87": -1.26}, "homo_lumo_gap_eV": {"r²SCAN+rVV10": 5.6}}, "the bound molecule": {"bonded_neighbours_Å": {"Mo54": "10 Mo at 2.62 to 3.26, Hf65 2.79", "Mo55": "O87 2.07, 10 Mo at 2.71 to 3.20, Hf65 3.23", "Hf65": "O77 2.12, O82 2.14, O87 2.17, C67 2.51, C68 2.54, C66 2.54, C69 2.56, C70 2.56, Mo54 2.79, Mo59 3.15, Mo58 3.21, Mo55 3.23", "O87": "C86 1.42, Mo55 2.07, Hf65 2.17"}, "bader_charges_e": {"Mo54": -0.3, "Mo55": 0.32, "Hf65": 2.09, "O87": -1.22, "sum over the atoms from the gas": -0.57}, "work_function_eV": 3.6, "dipole_e_Å": 0.77}}, "vibrations": {"method": "r²SCAN+rVV10, harmonic, with imaginary wavenumbers written as negative", "moving_atoms": "C8H14HfO3", "zero_point_energy_less_the_reactants_eV": 0.05, "wavenumbers_per_cm": [3243, 3234, 3203, 3199, 3189, 3044, 3030, 3027, 3001, 2995, 2991, 2936, 2915, 2906, 1477, 1469, 1465, 1463, 1462, 1460, 1457, 1453, 1450, 1444, 1438, 1387, 1385, 1278, 1171, 1169, 1169, 1153, 1147, 1146, 1144, 1078, 1077, 1058, 1047, 1030, 1028, 1025, 913, 909, 860, 855, 814, 811, 783, 625, 619, 447, 413, 389, 344, 329, 314, 303, 283, 271, 267, 249, 247, 227, 210, 196, 185, 167, 148, 139, 123, 116, 98, 79, 55, 50, 46, -19]}, "positions_Å": "Mo54 5.41 7.66 12.52; Mo55 4.53 10.25 12.77; Mo58 8.15 7.68 12.75; Mo59 7.30 10.32 12.69; Hf65 6.11 8.61 15.06; C66 6.36 7.10 17.08; C67 5.85 8.34 17.53; C68 4.53 8.46 17.03; C69 4.24 7.33 16.25; C70 5.38 6.48 16.28; H71 7.33 6.69 17.31; H72 6.35 9.04 18.19; H73 3.86 9.29 17.20; H74 3.32 7.13 15.72; H75 5.47 5.52 15.78; C76 8.41 10.78 15.59; O77 7.31 10.34 14.81; H78 9.34 10.28 15.29; H79 8.23 10.57 16.65; H80 8.55 11.86 15.45; C81 9.19 7.52 15.68; O82 8.09 7.81 14.84; H83 10.12 7.93 15.25; H84 9.05 7.97 16.67; H85 9.31 6.43 15.79; C86 4.72 11.45 15.60; O87 4.72 10.26 14.83; H88 3.78 11.99 15.43; H89 5.56 12.10 15.33; H90 4.80 11.20 16.67"}, "reactions": [{"sort": "scission of one of its C–H bonds", "equation": "HfCp(OMe)₃ → C₈H₁₃HfO₃* + H*, by C–H scission", "reacting_bonds": {"where_the_path's_search_began": "at a C bonded to two C, one H and one Hf, with the molecule's H brought to a Mo atom bonded to ten Mo, and its C to a Mo atom bonded to ten Mo", "bonds_to_break": ["C69–H74"], "pairs_that_the_search_drew_together": ["H74–Mo50", "C69–Mo54"]}, "outcome": "One saddle was found on the path.", "values": [{"quantity": "barrier, from the bound molecule to the highest saddle", "eV": {"r²SCAN+rVV10": 0.44, "optB88-vdW": 0.7, "rev-vdW-DF2": 0.44, "RPBE": 1.02}, "agreement": "The slab's 3 methods with dispersion span 0.26 eV, or 59% of r²SCAN+rVV10's value."}, {"quantity": "energy of the highest saddle, from the reactants apart", "eV": {"r²SCAN+rVV10": -2.9, "optB88-vdW": -2.3, "rev-vdW-DF2": -2.45, "RPBE": 0.63}, "agreement": "The slab's 3 methods with dispersion agree on the sign, and span 0.60 eV, or 21% of r²SCAN+rVV10's value. RPBE, without dispersion, has the opposite sign to r²SCAN+rVV10."}, {"quantity": "reaction energy with all the products on the surface, from the reactants apart", "eV": {"r²SCAN+rVV10": -3.77, "optB88-vdW": -3.11, "rev-vdW-DF2": -3.25, "RPBE": -0.15}, "agreement": "The slab's 3 methods with dispersion agree on the sign, and span 0.66 eV, or 18% of r²SCAN+rVV10's value. RPBE, without dispersion, has the same sign as r²SCAN+rVV10."}], "states": [{"state": "the path's start", "is": "a minimum", "energy_eV": -2.93, "lengths_Å": {"C69–H74": 1.19, "H74–Mo50": 1.97, "C69–Mo54": 2.38}, "bonded_neighbours_Å": {"Mo50": "H74 1.97, C69 2.41, 10 Mo at 2.67 to 3.20", "Mo54": "C69 2.38, C70 2.38, 10 Mo at 2.66 to 3.30, Hf65 2.67", "C69": "H74 1.19, C68 1.46, C70 1.51, Mo54 2.38, Mo50 2.41, Hf65 2.64", "H74": "C69 1.19, Mo50 1.97"}, "bader_charges_e": {"Mo50": 0.11, "Mo54": 0.06, "C69": -0.41, "H74": -0.04, "sum over the atoms from the gas": -1.34}, "work_function_eV": 3.1, "dipole_e_Å": 1.06, "other_bonds_since_the_reactants": "Mo50–C69, Mo53–C70, Mo53–H75, Mo54–Hf65, Mo54–C70, Mo55–Hf65, Mo55–O87, Mo58–Hf65 and 3 more formed"}, {"state": "the saddle", "is": "a saddle", "energy_eV": -2.9, "lengths_Å": {"C69–H74": 1.39, "H74–Mo50": 1.9, "C69–Mo54": 2.34}, "imaginary_wavenumber_per_cm": 773, "bonded_neighbours_Å": {"Mo50": "H74 1.90, C69 2.30, 10 Mo at 2.69 to 3.20", "Mo54": "C69 2.34, C70 2.37, 10 Mo at 2.65 to 3.29, Hf65 2.67", "C69": "H74 1.39, C68 1.45, C70 1.51, Mo50 2.30, Mo54 2.34, Hf65 2.66", "H74": "C69 1.39, Mo50 1.90, Mo49 2.15"}, "bader_charges_e": {"Mo50": 0.19, "Mo54": 0.07, "C69": -0.47, "H74": -0.13, "sum over the atoms from the gas": -1.53}, "work_function_eV": 3.12, "dipole_e_Å": 1.05, "other_bonds_since_the_reactants": "Mo49–H74, Mo53–C70, Mo53–H75, Mo54–Hf65, Mo54–C70, Mo55–Hf65, Mo55–O87, Mo58–Hf65 and 3 more formed"}, {"state": "the path's end", "is": "a minimum", "energy_eV": -3.76, "lengths_Å": {"C69–H74": 2.42, "H74–Mo50": 2.02, "C69–Mo54": 2.28}, "bonded_neighbours_Å": {"Mo50": "H74 2.02, C69 2.23, 10 Mo at 2.70 to 3.19", "Mo54": "C69 2.28, C70 2.41, 10 Mo at 2.64 to 3.27, Hf65 2.67", "C69": "C68 1.44, C70 1.50, Mo50 2.23, Mo54 2.28, Hf65 2.55", "H74": "Mo61 1.89, Mo49 2.00, Mo50 2.02"}, "bader_charges_e": {"Mo50": 0.34, "Mo54": 0.08, "C69": -0.56, "H74": -0.46, "sum over the atoms from the gas": -1.98}, "work_function_eV": 3.19, "dipole_e_Å": 1.01, "other_bonds_since_the_reactants": "Mo49–H74, Mo50–C69, Mo53–C70, Mo53–H75, Mo54–Hf65, Mo54–C70, Mo55–Hf65, Mo55–O87 and 5 more formed"}], "vibrations_at_its_top": {"method": "r²SCAN+rVV10, harmonic, with imaginary wavenumbers written as negative", "moving_atoms": "C8H14HfO3", "zero_point_energy_less_the_reactants_eV": -0.25, "wavenumbers_per_cm": [3224, 3217, 3169, 3024, 3017, 3013, 3004, 3001, 2979, 2932, 2930, 2897, 1764, 1474, 1468, 1468, 1464, 1459, 1456, 1455, 1444, 1437, 1427, 1403, 1359, 1300, 1204, 1177, 1174, 1171, 1157, 1152, 1145, 1133, 1094, 1086, 1069, 1058, 1052, 1049, 963, 910, 890, 868, 836, 794, 783, 762, 592, 588, 443, 386, 378, 334, 327, 321, 309, 304, 285, 273, 260, 237, 221, 209, 200, 184, 167, 163, 156, 150, 138, 118, 103, 92, 83, 70, 65, -774]}, "positions_Å": {"the saddle": "Mo49 3.58 5.07 12.52; Mo50 2.69 7.69 12.67; Mo53 6.36 5.10 12.66; Mo54 5.40 7.64 12.59; Mo55 4.53 10.31 12.74; Mo58 8.21 7.69 12.73; Mo59 7.29 10.33 12.65; Hf65 6.15 8.66 14.94; C66 5.80 6.37 15.85; C67 4.94 7.20 16.59; C68 3.93 7.70 15.75; C69 4.05 7.11 14.43; C70 5.28 6.23 14.49; H71 6.63 5.80 16.24; H72 5.05 7.44 17.64; H73 3.15 8.39 16.02; H74 2.91 6.41 14.06; H75 5.16 5.07 14.22; C76 8.50 10.67 15.55; O77 7.33 10.37 14.80; H78 9.36 10.08 15.20; H79 8.34 10.43 16.61; H80 8.73 11.73 15.46; C81 8.97 7.18 15.77; O82 8.09 7.81 14.86; H83 10.00 7.55 15.60; H84 8.68 7.41 16.80; H85 8.98 6.10 15.62; C86 4.59 11.34 15.71; O87 4.70 10.24 14.83; H88 3.67 11.91 15.48; H89 5.45 12.01 15.61; H90 4.53 10.98 16.74", "the path's end": "Mo49 3.59 5.09 12.59; Mo50 2.73 7.68 12.71; Mo53 6.36 5.11 12.66; Mo54 5.43 7.66 12.56; Mo55 4.52 10.31 12.74; Mo58 8.20 7.69 12.73; Mo59 7.30 10.33 12.65; Mo61 0.84 5.14 12.59; Hf65 6.15 8.63 14.93; C66 5.76 6.33 15.86; C67 4.91 7.18 16.58; C68 3.96 7.73 15.69; C69 4.14 7.18 14.37; C70 5.29 6.23 14.49; H71 6.56 5.73 16.27; H72 4.98 7.39 17.64; H73 3.21 8.46 15.95; H74 2.16 5.99 13.64; H75 5.14 5.06 14.18; C76 8.51 10.64 15.55; O77 7.35 10.35 14.80; H78 9.37 10.06 15.19; H79 8.35 10.40 16.61; H80 8.74 11.71 15.45; C81 8.96 7.13 15.76; O82 8.09 7.78 14.87; H83 9.99 7.47 15.61; H84 8.66 7.34 16.80; H85 8.94 6.04 15.60; C86 4.63 11.35 15.70; O87 4.73 10.25 14.82; H88 3.73 11.94 15.46; H89 5.51 12.00 15.60; H90 4.56 11.00 16.73"}}, {"sort": "scission of its Hf–OMe bond", "equation": "HfCp(OMe)₃ → Hf(C₅H₅)(OMe)₂* + OMe*", "reacting_bonds": {"where_the_path's_search_began": "over one Mo atom", "bonds_to_break": ["Hf65–O82"], "pairs_that_the_search_drew_together": ["Hf65–Mo64", "O82–Mo64"]}, "outcome": "One saddle was found on the path. The product has a lower form, which a learned potential found and DFT relaxed, and the way to it wasn't calculated. The reaction energy is that form's.", "values": [{"quantity": "barrier, from the bound molecule to the highest saddle", "eV": {"r²SCAN+rVV10": 0.5, "optB88-vdW": 0.55, "rev-vdW-DF2": 0.51, "RPBE": 0.53}, "agreement": "The slab's 3 methods with dispersion span 0.05 eV, or 10% of r²SCAN+rVV10's value."}, {"quantity": "energy of the highest saddle, from the reactants apart", "eV": {"r²SCAN+rVV10": -2.84, "optB88-vdW": -2.45, "rev-vdW-DF2": -2.39, "RPBE": 0.13}, "agreement": "The slab's 3 methods with dispersion agree on the sign, and span 0.45 eV, or 16% of r²SCAN+rVV10's value. RPBE, without dispersion, has the opposite sign to r²SCAN+rVV10."}, {"quantity": "reaction energy with all the products on the surface, from the reactants apart", "eV": {"r²SCAN+rVV10": -3.52, "optB88-vdW": -3.16, "rev-vdW-DF2": -3.09, "RPBE": -0.73}, "agreement": "The slab's 3 methods with dispersion agree on the sign, and span 0.43 eV, or 12% of r²SCAN+rVV10's value. RPBE, without dispersion, has the same sign as r²SCAN+rVV10."}], "states": [{"state": "the saddle", "is": "a saddle", "energy_eV": -2.84, "lengths_Å": {"Hf65–O82": 3.06, "Hf65–Mo64": 2.85, "O82–Mo64": 2.26}, "imaginary_wavenumber_per_cm": 196, "bonded_neighbours_Å": {"Mo64": "O82 2.26, 10 Mo at 2.65 to 3.29, Hf65 2.85", "Hf65": "O77 2.02, O87 2.04, C69 2.50, C68 2.51, C70 2.51, C66 2.53, C67 2.54, Mo64 2.85, Mo49 2.90, Mo61 3.18, Mo52 3.23", "O82": "C81 1.43, Mo60 2.10, Mo64 2.26"}, "bader_charges_e": {"Mo64": 0.01, "Hf65": 1.98, "O82": -1.21, "sum over the atoms from the gas": -0.69}, "work_function_eV": 3.35, "dipole_e_Å": 0.92, "other_bonds_since_the_reactants": "Mo49–Hf65, Mo49–O77, Mo52–Hf65, Mo60–O82, Mo61–Hf65 and Mo61–O87 formed"}, {"state": "the settled product", "bonded_neighbours_Å": {"Mo64": "10 Mo at 2.64 to 3.23, Hf65 2.83", "Hf65": "O77 2.02, O87 2.02, C69 2.50, C68 2.50, C70 2.51, C67 2.52, C66 2.52, Mo64 2.83, Mo49 3.00, Mo61 3.09, Mo52 3.42", "O82": "C81 1.43, Mo59 2.14, Mo55 2.19, Mo60 2.21"}, "bader_charges_e": {"Mo64": -0.28, "Hf65": 1.96, "O82": -1.23}, "work_function_eV": 3.31, "dipole_e_Å": 0.94}]}, {"sort": "scission of its Hf–C₅H₅ bond", "equation": "HfCp(OMe)₃ → Hf(OMe)₃* + C₅H₅*", "outcome": "DFT joined no sound path from the reactants to the product. Nor did it find a saddle near the proposed top.", "doubts": ["Some of these results are doubtful; see the notes after them."], "values": [{"quantity": "barrier, from the bound molecule to the constrained top", "eV": {"optB88-vdW": 1.02, "rev-vdW-DF2": 0.95, "RPBE": 1.22}}, {"quantity": "energy of the constrained top, from the reactants apart", "eV": {"optB88-vdW": -1.98, "rev-vdW-DF2": -1.95, "RPBE": 0.82}}, {"quantity": "reaction energy with all the products on the surface, from the reactants apart", "eV": {"r²SCAN+rVV10": -3.71, "optB88-vdW": -3.19, "rev-vdW-DF2": -3.28, "RPBE": -0.76}, "agreement": "The slab's 3 methods with dispersion agree on the sign, and span 0.52 eV, or 14% of r²SCAN+rVV10's value. RPBE, without dispersion, has the same sign as r²SCAN+rVV10."}], "states": [{"state": "the constrained top", "lengths_Å": {"Hf65–C66": 4.01, "Hf65–C67": 2.97, "Hf65–C68": 2.81, "Hf65–C69": 3.94, "Hf65–C70": 4.54, "Hf65–Mo54": 2.76}, "bonded_neighbours_Å": {"Mo54": "10 Mo at 2.63 to 3.34, Hf65 2.76", "Hf65": "O77 2.04, O87 2.06, O82 2.07, Mo54 2.76, Mo59 2.78, Mo58 3.04, Mo55 3.04, C68 2.81", "C66": "H71 1.08, C67 1.40, C70 1.41", "C67": "H72 1.09, C66 1.40, C68 1.41", "C68": "H73 1.09, C67 1.41, C69 1.48, Hf65 2.81", "C69": "H74 1.14, C70 1.45, C68 1.48, Mo49 2.38, Mo53 2.46", "C70": "H75 1.08, C66 1.41, C69 1.45, Mo53 2.64"}, "bader_charges_e": {"Mo54": -0.08, "Hf65": 1.87, "C66": -0.03, "C67": -0.1, "C68": -0.23, "C69": -0.32, "C70": -0.14}, "work_function_eV": 3.17, "dipole_e_Å": 1.02}, {"state": "the surface after the step", "is": "a minimum", "energy_eV": -3.71, "lengths_Å": {"Hf65–C66": 5.64, "Hf65–C67": 5.08, "Hf65–C68": 5.3, "Hf65–C69": 4.22, "Hf65–C70": 4.23, "Hf65–Mo63": 2.78, "C69–Mo62": 2.65}, "bonded_neighbours_Å": {"Mo62": "10 Mo at 2.63 to 3.16, C69 2.65", "Mo63": "10 Mo at 2.64 to 3.20, Hf65 2.78", "Hf65": "O77 1.92, O82 2.01, O87 2.03, Mo63 2.78, Mo64 3.04, Mo52 3.05, Mo51 3.55", "C66": "H71 1.08, C70 1.43, C67 1.44, Mo50 2.29", "C67": "H72 1.10, C68 1.43, C66 1.44, Mo50 2.31, Mo49 2.57", "C68": "H73 1.10, C69 1.43, C67 1.43, Mo50 2.37, Mo61 2.60", "C69": "H74 1.10, C68 1.43, C70 1.43, Mo50 2.32, Mo62 2.65", "C70": "H75 1.08, C66 1.43, C69 1.43, Mo50 2.30"}, "bader_charges_e": {"Mo62": 0.03, "Mo63": -0.33, "Hf65": 2.04, "C66": -0.16, "C67": -0.22, "C68": -0.22, "C69": -0.22, "C70": -0.15, "sum over the atoms from the gas": -0.76}, "work_function_eV": 3.11, "dipole_e_Å": 1.05, "other_bonds_since_the_reactants": "Mo49–C67, Mo50–C66, Mo50–C67, Mo50–C68, Mo50–C69, Mo50–C70, Mo51–Hf65, Mo52–Hf65 and 4 more formed"}], "notes_on_the_results": {"doubts": ["Its top is no saddle, but a structure on the way that stands in for one, so it's rough.", "In the surface after the step the molecule comes within 2.4 Å of its periodic image, so the values are those of a crowded layer."]}}], "rates": {"about": "Rates are by transition-state theory, from each named method's energies on r²SCAN+rVV10's structures, with a value for each temperature. The spread is the range of the methods' logarithms. rev-vdW-DF2 and optB88-vdW are close kin, so their agreement shows little. Gases are ideal, with their translation, rigid rotation, symmetry number and spin. Calculated vibrations are r²SCAN+rVV10's harmonic ones, of the whole molecule and of the surface's light atoms that it engages. A small imaginary one counts as real, and any under 50 cm⁻¹ is raised to that. Estimated vibrations come from a rule of ours, which turns a gas's rigid motions into soft vibrations and is fitted to calculated ones, so their prefactors are only typical ones. On 919 calculated states, most of them outside that fit, it misses the free energy's thermal part by 12% on average (about 13-fold in a rate at 280 °C), and by far more with bulky ligands, so it's shifted to match a like calculated state where there is one. Every site is taken to cover 0.2 nm², to match the calculated one, to ignore its neighbours and to trap each molecule that strikes it while it's empty. Desorption follows from that by detailed balance. “At once” marks a constant over kT/h, about 10¹³ s⁻¹, where this theory fails and no spread is given. A reaction's rate is how fast an unreacted site is converted for good, if that were its only reaction. A product can fall back until its by-product leaves, or until a further step uses it up, which is assumed to take a second. Only the time that a site spends unreacted is counted, so a rate can exceed that step's. An H atom that splits off an arriving molecule on a metal is assumed not to return. The rate includes the wait for a molecule, so it can't exceed the collisions, and methods that all reach that limit may still differ on the barrier. Tunnelling, other conformers and a weakly bound molecule's free gliding are left out, so the spread isn't the whole error. These are single steps on an ideal face, and not rates of growth.", "celsius": [150, 250, 350, 450], "gas_pressure_Pa": 10, "log10_collisions_with_a_site_per_second": [4.1, 4.1, 4.1, 4.0], "the_whole_molecule": {"vibrations": "calculated", "entropy_of_adsorption_J_per_mol_K_at_250_C_and_1_bar": -291, "desorption": {"log10_prefactor_per_second_at_250_C": 23.1, "arrhenius_activation_energy_eV_at_250_C": {"r²SCAN+rVV10": 3.27, "rev-vdW-DF2": 2.83, "optB88-vdW": 2.93}, "log10_rate_constant_per_second": {"r²SCAN+rVV10": [-15.9, -8.4, -3.4, 0.2], "rev-vdW-DF2": [-10.6, -4.2, 0.2, 3.3], "optB88-vdW": [-11.9, -5.2, -0.7, 2.6], "spread": [5.3, 4.2, 3.6, 3.1]}}, "log10_share_of_sites_taken_if_it_did_not_react": {"r²SCAN+rVV10": [0.0, 0.0, 0.0, 0.0], "rev-vdW-DF2": [0.0, 0.0, 0.0, -0.1], "optB88-vdW": [0.0, 0.0, 0.0, 0.0], "spread": [0.0, 0.0, 0.0, 0.1]}}, "reactions": [{"equation": "HfCp(OMe)₃ → C₈H₁₃HfO₃* + H*, by C–H scission", "vibrations": "calculated", "over_its_transition_state_from_the_bound_molecule": {"log10_prefactor_per_second_at_250_C": 12.4, "arrhenius_activation_energy_eV_at_250_C": {"r²SCAN+rVV10": 0.18, "rev-vdW-DF2": 0.18, "optB88-vdW": 0.44}, "log10_rate_constant_per_second": {"r²SCAN+rVV10": [10.3, 10.7, 11.0, 11.2], "rev-vdW-DF2": [10.3, 10.7, 11.0, 11.2], "optB88-vdW": [7.2, 8.2, 8.9, 9.4], "spread": [3.1, 2.5, 2.1, 1.8]}}, "log10_reverse_rate_constant_per_second": {"r²SCAN+rVV10": [2.9, 4.9, 6.2, 7.2], "rev-vdW-DF2": [3.7, 5.5, 6.8, 7.7], "optB88-vdW": [5.4, 6.7, 7.6]}, "log10_chance_that_a_colliding_molecule_reacts_before_it_leaves": {"r²SCAN+rVV10": [0.0, 0.0, 0.0, 0.0], "rev-vdW-DF2": [0.0, 0.0, 0.0, 0.0], "optB88-vdW": [0.0, 0.0, 0.0, 0.0], "spread": [0.0, 0.0, 0.0, 0.0]}, "log10_rate_per_site_per_second_if_it_were_the_only_reaction": {"r²SCAN+rVV10": [4.1, 4.1, 4.1, 4.0], "rev-vdW-DF2": [4.1, 4.1, 4.1, 4.0], "optB88-vdW": [4.1, 4.1, 4.1, 4.0], "spread": [0.0, 0.0, 0.0, 0.0]}}, {"equation": "HfCp(OMe)₃ → Hf(C₅H₅)(OMe)₂* + OMe*", "note": "By r²SCAN+rVV10 at 150 °C its product mostly falls back, so its rate rests on the assumed further step, and would be higher if that is quicker, as when its parts move apart on the metal or one of them desorbs.", "vibrations": "calculated and estimated", "over_its_transition_state_from_the_bound_molecule": {"log10_prefactor_per_second_at_250_C": 13.8, "log10_rate_constant_per_second": {"r²SCAN+rVV10": [7.9, 9.0, 9.8, 10.3], "rev-vdW-DF2": [7.8, 8.9, 9.7, 10.3], "optB88-vdW": [7.3, 8.6, 9.4, 10.0], "spread": [0.6, 0.4, 0.4, 0.3]}}, "log10_rate_per_site_per_second_if_it_were_the_only_reaction": {"r²SCAN+rVV10": [3.4, 2.6, 2.1, 1.7], "rev-vdW-DF2": [2.7, 2.2, 1.7], "optB88-vdW": [3.1, 2.4, 1.9, 1.5]}}, {"equation": "HfCp(OMe)₃ → Hf(OMe)₃* + C₅H₅*", "note": "A constrained structure stands in for its transition state, so its rate is rough. By r²SCAN+rVV10 at 350 °C its product mostly falls back, so its rate rests on the assumed further step, and would be higher if that is quicker, as when its parts move apart on the metal or one of them desorbs.", "vibrations": "calculated and estimated", "over_its_transition_state_from_the_bound_molecule": {"log10_prefactor_per_second_at_250_C": 12.4, "log10_rate_constant_per_second": {"rev-vdW-DF2": [4.8, 6.0, 6.9], "optB88-vdW": [2.2, 4.1, 5.5, 6.4]}}, "log10_rate_per_site_per_second_if_it_were_the_only_reaction": {"rev-vdW-DF2": [3.9], "optB88-vdW": [2.1, 2.7, 2.2, 1.8]}}]}, "run_times": ["placing of the adsorbate's starts, by geometry alone: 5 s on 4 vCPUs (Intel Xeon).", "relaxations with a learned potential, and not DFT, 2 runs (90 atoms): 2 to 39 s each on one shared H100.", "anneals by molecular dynamics, and relaxations with a learned potential, and not DFT, 4 runs (90 atoms): 37 to 76 s each on one shared H100.", "search for poses with the learned potential PET-MAD-S 1.6.0 and D3 (90 atoms): 698 s on 16 vCPUs (Intel Xeon).", "r²SCAN+rVV10 relaxation, with the learned potential PET-MAD choosing the steps, 10 runs (64 to 90 atoms): 94 to 468 s each on 16 vCPUs (AMD EPYC, Intel Xeon).", "r²SCAN+rVV10 single point, with a search for lower electronic states, 11 runs (64 to 90 atoms): 630 to 4,011 s each on 16 vCPUs (AMD EPYC, Intel Xeon).", "r²SCAN+rVV10 relaxation of a molecule in the DFT code, with the learned potential PET-MAD choosing the steps (26 atoms): 70 s on 16 vCPUs (AMD EPYC).", "r²SCAN+rVV10 single point of a molecule in the DFT code, with a search for lower electronic states (26 atoms): 55 s on 16 vCPUs (AMD EPYC).", "search for the step's paths with the learned potential PET-MAD and D3(BJ), 3 runs (90 atoms): 1,898 to 2,314 s each on 32 vCPUs (AMD EPYC, Intel Xeon).", "r²SCAN+rVV10 search for saddles and their ends in the DFT code, with the learned potential PET-MAD choosing the steps, 3 runs (90 atoms): 3,663 to 54,191 s each on 32 vCPUs (AMD EPYC, Intel Xeon).", "rev-vdW-DF2 single point of a molecule in the DFT code, with a search for lower electronic states (26 atoms): 46 s on 16 vCPUs (AMD EPYC).", "optB88-vdW single point of a molecule in the DFT code, with a search for lower electronic states (26 atoms): 306 s on 16 vCPUs (Intel Xeon).", "RPBE single point of a molecule in the DFT code, with a search for lower electronic states (26 atoms): 16 s on 16 vCPUs (AMD EPYC).", "rev-vdW-DF2 single point, with a search for lower electronic states, 5 runs (64 to 90 atoms): 327 to 1,337 s each on 16 vCPUs (AMD EPYC, Intel Xeon).", "optB88-vdW single point, with a search for lower electronic states, 5 runs (64 to 90 atoms): 302 to 647 s each on 16 vCPUs (AMD EPYC, Intel Xeon).", "RPBE single point, with a search for lower electronic states, 5 runs (64 to 90 atoms): 357 to 1,464 s each on 16 vCPUs (AMD EPYC, Intel Xeon).", "rev-vdW-DF2 single points on 3 structures in the DFT code, with a search for lower electronic states, 2 runs (90 atoms): 1,578 to 4,329 s each on 16 vCPUs (AMD EPYC, Intel Xeon).", "optB88-vdW single points on 3 structures in the DFT code, with a search for lower electronic states, 2 runs (90 atoms): 1,580 to 1,747 s each on 16 vCPUs (AMD EPYC, Intel Xeon).", "RPBE single points on 3 structures in the DFT code, with a search for lower electronic states, 2 runs (90 atoms): 1,018 to 4,191 s each on 16 vCPUs (AMD EPYC, Intel Xeon).", "search for the lowest product with the learned potential PET-MAD and D3(BJ) (90 atoms): 657 s on 16 vCPUs (AMD EPYC).", "r²SCAN+rVV10 search near a path's top in the DFT code, with the learned potential PET-MAD choosing the steps (90 atoms): 1,446 s on 16 vCPUs (Intel Xeon).", "r²SCAN+rVV10 force constants by finite differences in the DFT code, 26 runs (26 to 90 atoms): 673 to 6,619 s each on 16 vCPUs (AMD EPYC, Intel Xeon)."]}